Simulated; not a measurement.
{"formula": "La2RhIrAs2O2", "space_group": "P-4m2", "property": "Mössbauer parameters", "of": {"nucleus": "193Ir"}, "method": {"name": "r²SCAN", "program": "dft", "known_error": "These runs use's own PAW data, which differ from the ground state's."}, "notes": ["Spin–orbit coupling is left out, which can move the gradients at and beside Ir. In our tests it moved some heavy elements' by next to nothing, and Bi's in Bi₂Se₃ by over half."], "structure": {"cell": {"a": 4.091, "c": 8.684}, "sites": [["La", "2g", 0, 0.5, 0.36], ["Rh", "1a", 0, 0, 0], ["Ir", "1b", 0.5, 0.5, 0], ["As", "2g", 0, 0.5, 0.8435], ["O", "1c", 0.5, 0.5, 0.5], ["O", "1d", 0, 0, 0.5]], "relaxed_in": "r²SCAN", "starting_structure": "a calculated one from the Open Quantum Materials Database"}, "values": {"sites": {"Ir": {"isomer_shift_mm_per_s": -0.62, "quadrupole_splitting_mm_per_s": 0.34, "Vzz_1e21_V_per_m2": 2.2, "asymmetry": 0, "Vzz_axis": "along c"}}}, "ground_state": {"method": "r²SCAN", "program": "dft", "energy_above_hull_meV_per_atom": 0, "magnetic_order": "none"}, "notes_on_the_results": {"notes": ["The parameters are for atoms at rest. Velocities are for the γ ray of 73 keV. The splitting has the sign of eQVzz, for the ground level's tabulated quadrupole moment Q of +751 mb (Stone, IAEA, INDC(NDS)-0833, 2021).", "At Ir, a coarser mesh of k-points changes the quadrupole splitting by 0.08 mm/s.", "By Löwdin's projections in the DFT code, Ir's d orbitals hold 8.07 electrons, and dxy + dx²−y² − (dxz + dyz)/2 − dz² is −0.13, with z along the axis of Vzz. These counts move charge from anions to cations, so they compare only between sites with like neighbours, and to about 0.03 electron. A positive imbalance makes Vzz more positive, but uneven p orbitals, which aren't counted, often outweigh it.", "The isomer shift is against Ir metal, from the density at the nucleus by a straight line that is fitted to the measured shifts of 7 sites. So few sites make the known error itself unsure, and five of them are complex ions, which we calculated in salts of our own choice."]}, "run_times": {"this_property": ["r²SCAN single point with electric field gradients (8 atoms, 2,700 k-points): 2.6 min on 4 vCPUs (Intel Xeon).", "r²SCAN single point with electric field gradients on a coarser k-mesh as a check (8 atoms, 1,210 k-points): 31 s on 4 vCPUs (Intel Xeon).", "r²SCAN single point (8 atoms, 576 k-points): 37 s on 4 vCPUs (AMD EPYC).", "Together these used 15 vCPU-minutes."]}}